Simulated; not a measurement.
{"material": "amorphous SiO₂/largely crystalline HfO₂ with an oxide layer of 50% Hg and 50% Mo", "family": "dipole layers between amorphous silica and largely crystalline hafnia", "design": {"dopant": "Mo", "codopant": "Hg", "share": 50}, "added_cations_1e14_per_cm2": {"Hg": 3.63, "Mo": 3.63}, "method": "Learned potentials made this structure. NEP89 quenched the two films, and PET-MAD relaxed them, and then, with every mass set to 25 u, melted the middle of the stack at 5000 K, held it at 3200 K for 4.5 ps, cooled it to 1400 K in 9 ps and then to 100 K, and relaxed it. r²SCAN at 500 eV (PAW, Γ point, dipole correction) then relaxed it for up to 12 steps, towards 0.12 eV/Å. Atoms tagged 0 stayed where the potentials put them, and those tagged 2 moved as one body. The undoped stacks' and crystalline oxides' values were calculated beforehand in the DFT code, with the same PAW files. A threshold shift is the vacuum step of a blank, which is the same stack with a layer of HfO₂, less this stack's.", "check_against_measurements": "This method missed its check: for six elements, differences between mean shifts were 0.32 V off, where 0.25 was allowed and predicting no change gives 0.44. That supports a large change's direction, and not its size. The other quantities are unchecked. No measured shift was compared for Hg. No measured shift was compared for Mo.", "limits": "There is no silicon channel, gate metal or fixed charge, and the layer was put at the interface by hand. The potentials have no explicit long-range electrostatics. PET-MAD's energies favour large dipoles more than r²SCAN's do, so it probably exaggerates differences between layers. The slab's free faces can set its gap. The melt's height is fixed by an assumed volume for each oxide, which the added thickness mostly repeats.", "note": "This is one small glass. Its step scatters from glass to glass by 0.6 to 1.2 V, depending on the layer, so only the mean of many is a prediction. A state's shares are as the DFT code divides it among the atoms, and another division would give other shares.", "zero_of_the_shifts": "The blank only adds HfO₂ to HfO₂, which should shift nothing, yet its vacuum step lies 0.26 ± 0.05 V from that of the stack with no layer, for an unknown cause. So the zero of these shifts is unsure by about that much, and those from the blank were mostly more negative than the measured ones.", "threshold_shift_of_all_cells_V": {"mean": -0.669, "standard_error": 0.073, "cells": 98, "mean_from_the_stack_with_no_layer": -0.416}, "r2SCAN": {"vacuum_step_hafnia_less_silica_eV": -0.882, "slab_gap_eV": 2.428, "highest_filled_state_shares": {"Si": 0.0, "O": 0.95, "Hf": 0.05, "Mo": 0.0, "Hg": 0.0}, "lowest_empty_state_shares": {"Si": 0.0, "O": 0.38, "Hf": 0.02, "Mo": 0.57, "Hg": 0.03}, "threshold_shift_V": -0.734, "largest_force_left_eV_per_angstrom": 0.558, "dopants": {"Hg": {"effective_coordination_number": 2.36, "oxygen_bond_angstrom": 2.06, "share_of_its_oxygens_on_Si": 0.56, "share_of_its_oxygens_on_Hf": 0.22}, "Mo": {"effective_coordination_number": 3.77, "oxygen_bond_angstrom": 1.788, "share_of_its_oxygens_on_Si": 0.06, "share_of_its_oxygens_on_Hf": 0.44}}, "Si_O_Si_bridges": 45, "oxygens_on_one_Si": 6, "O_O_bonds": 0}, "structure_from_the_learned_potentials": {"cell_angstrom": [10.5, 10.5, 30.0], "elements": "Si O Si O O O O O O Si O O O O Si Si O Si O Si O O O O Si O Si Si O O Si O O Si Si Si O O O Si O Si O O O Si Si Si Si O O O O O O O O O O O Si Si O O Si O O Si O O O O Hf O O O O O O O O O O O Hf Hf Hf O Hf O O O O O Hf Hf O O Hf O Hf O O O Hf O O O O Hf Hf O O Hf O O O O Hf Hf O O Hf Hf O O Hf O O Hf O O O Hf Hf O O O Hf O Hf O Hf O O Mo O Hg O O Mo O Hg Mo O O O O O Hg O O O O Mo O O Hg", "tags": "111010101100101011100001100001100000100110101101111001101110001000011100111121222112111212221112212122221211222122212111211211122111122112212222111111111111111111111111", "positions_angstrom": [[4.966, 10.438, 13.086], [10.391, 0.899, 10.22], [2.624, 9.013, 11.56], [9.895, 1.526, 6.223], [6.324, 7.859, 16.661], [2.95, 8.216, 5.501], [3.875, 9.322, 12.536], [3.954, 6.67, 8.925], [6.113, 3.422, 12.436], [0.016, 0.312, 11.721], [7.539, 0.433, 5.454], [5.524, 9.154, 5.426], [3.937, 8.616, 17.382], [8.316, 4.594, 7.866], [7.68, 9.618, 11.516], [4.426, 3.384, 8.748], [3.537, 3.854, 12.552], [7.17, 4.813, 8.933], [2.017, 2.444, 10.433], [0.412, 2.685, 6.766], [1.203, 8.597, 7.412], [1.874, 0.763, 8.39], [1.94, 2.366, 6.349], [7.099, 6.416, 9.225], [6.583, 7.147, 10.565], [10.326, 4.081, 6.201], [7.068, 9.426, 5.896], [8.041, 10.284, 8.495], [0.317, 2.795, 8.394], [5.487, 8.248, 10.137], [9.715, 5.574, 13.003], [9.375, 7.399, 7.446], [2.1, 6.208, 6.995], [9.219, 7.242, 5.829], [4.06, 9.236, 6.155], [2.875, 1.327, 7.2], [0.296, 4.49, 13.462], [3.12, 4.274, 8.42], [8.546, 5.795, 5.504], [7.038, 4.57, 11.79], [4.485, 1.361, 12.453], [1.636, 7.568, 6.222], [6.121, 5.928, 11.569], [5.764, 4.244, 8.395], [7.586, 4.109, 10.341], [4.657, 2.858, 11.898], [8.265, 1.59, 6.331], [4.197, 8.261, 9.161], [0.798, 6.948, 10.668], [4.671, 2.958, 10.293], [7.574, 10.246, 10.023], [0.289, 7.352, 5.296], [3.415, 0.221, 6.156], [7.681, 8.0, 11.383], [3.088, 9.084, 10.0], [9.588, 9.929, 8.16], [8.263, 4.853, 12.786], [5.322, 1.111, 18.625], [9.142, 10.014, 12.102], [7.849, 1.303, 7.91], [10.303, 8.498, 8.209], [2.657, 5.803, 8.469], [1.487, 5.929, 9.606], [7.112, 9.356, 7.528], [8.732, 4.411, 6.322], [4.313, 8.902, 7.706], [8.168, 8.371, 5.294], [1.028, 1.734, 9.395], [1.381, 9.979, 11.863], [0.062, 8.093, 9.77], [4.19, 2.051, 7.846], [7.878, 3.098, 5.83], [4.173, 10.018, 19.375], [1.025, 9.305, 17.139], [0.836, 6.029, 21.048], [6.049, 9.138, 19.194], [0.757, 4.305, 24.705], [8.205, 5.81, 16.825], [4.259, 4.305, 24.705], [0.758, 9.554, 24.705], [9.51, 1.896, 22.696], [4.258, 3.325, 20.808], [7.504, 2.126, 15.076], [7.759, 9.553, 24.704], [7.904, 10.006, 19.308], [4.348, 4.871, 19.263], [6.066, 7.536, 20.594], [4.26, 9.553, 24.705], [2.464, 7.466, 20.649], [6.01, 9.871, 22.885], [6.007, 1.898, 22.696], [9.51, 9.87, 22.884], [7.813, 8.557, 20.855], [2.441, 0.85, 19.11], [0.746, 4.832, 19.42], [2.508, 8.403, 24.276], [4.256, 7.113, 24.643], [9.556, 8.883, 19.075], [9.51, 3.154, 24.278], [7.729, 3.307, 20.678], [4.259, 5.738, 23.175], [7.761, 4.304, 24.706], [7.761, 7.112, 24.646], [4.26, 1.864, 24.652], [9.505, 7.444, 20.61], [2.509, 4.622, 22.887], [4.218, 8.541, 20.816], [2.535, 3.856, 19.026], [9.51, 4.618, 22.883], [6.009, 3.153, 24.279], [9.51, 8.402, 24.276], [7.616, 0.788, 20.864], [0.759, 7.112, 24.649], [4.26, 0.491, 23.18], [2.503, 7.149, 22.691], [0.816, 3.346, 20.867], [0.76, 1.863, 24.651], [7.681, 0.339, 17.38], [7.795, 4.821, 19.239], [0.709, 10.123, 19.449], [2.511, 1.901, 22.697], [4.316, 0.759, 21.005], [9.528, 2.276, 20.579], [2.509, 3.155, 24.28], [0.744, 0.817, 21.078], [0.745, 8.606, 20.907], [2.53, 2.265, 20.552], [6.01, 4.621, 22.887], [6.01, 7.146, 22.693], [5.932, 2.22, 20.451], [7.803, 5.998, 21.044], [9.653, 3.687, 19.09], [7.779, 3.278, 17.58], [7.76, 0.488, 23.178], [0.759, 5.74, 23.175], [0.478, 6.639, 16.873], [4.118, 6.016, 20.925], [7.759, 1.862, 24.647], [0.761, 0.491, 23.178], [5.926, 3.731, 19.044], [7.761, 5.738, 23.176], [9.512, 7.146, 22.693], [6.009, 8.403, 24.275], [2.51, 9.874, 22.888], [9.589, 0.918, 19.107], [8.345, 1.9, 16.707], [8.909, 8.472, 16.278], [5.246, 0.639, 16.56], [1.975, 7.504, 11.672], [2.19, 6.467, 18.797], [1.987, 7.884, 17.336], [2.67, 7.42, 15.771], [4.129, 5.472, 13.531], [4.802, 7.24, 16.32], [2.394, 8.878, 19.112], [4.979, 6.957, 14.512], [4.965, 10.397, 14.689], [10.166, 6.256, 11.588], [6.122, 6.205, 19.148], [9.026, 1.954, 13.799], [10.036, 1.944, 16.471], [0.158, 1.513, 12.797], [6.466, 10.128, 12.458], [9.54, 6.118, 19.14], [9.351, 6.865, 16.071], [4.476, 5.723, 17.192], [9.501, 6.651, 14.207], [1.194, 3.565, 11.887]]}, "structure_after_r2SCAN": {"cell_angstrom": [10.5, 10.5, 30.0], "elements": "Si O Si O O O O O O Si O O O O Si Si O Si O Si O O O O Si O Si Si O O Si O O Si Si Si O O O Si O Si O O O Si Si Si Si O O O O O O O O O O O Si Si O O Si O O Si O O O O Hf O O O O O O O O O O O Hf Hf Hf O Hf O O O O O Hf Hf O O Hf O Hf O O O Hf O O O O Hf Hf O O Hf O O O O Hf Hf O O Hf Hf O O Hf O O Hf O O O Hf Hf O O O Hf O Hf O Hf O O Mo O Hg O O Mo O Hg Mo O O O O O Hg O O O O Mo O O Hg", "tags": "111010101100101011100001100001100000100110101101111001101110001000011100111121222112111212221112212122221211222122212111211211122111122112212222111111111111111111111111", "positions_angstrom": [[4.982, 10.426, 12.982], [10.381, 0.924, 10.237], [2.608, 9.021, 11.504], [9.895, 1.526, 6.223], [6.178, 8.408, 16.229], [2.95, 8.216, 5.501], [3.897, 9.362, 12.394], [3.954, 6.67, 8.925], [6.148, 3.45, 12.42], [0.014, 0.32, 11.736], [7.539, 0.433, 5.454], [5.524, 9.154, 5.426], [3.704, 9.336, 16.876], [8.316, 4.594, 7.866], [7.712, 9.601, 11.502], [4.426, 3.384, 8.748], [3.575, 3.874, 12.575], [7.17, 4.816, 8.934], [2.007, 2.448, 10.443], [0.412, 2.685, 6.766], [1.203, 8.597, 7.412], [1.874, 0.763, 8.39], [1.94, 2.366, 6.349], [7.09, 6.42, 9.213], [6.57, 7.152, 10.551], [10.326, 4.081, 6.201], [7.068, 9.426, 5.896], [8.041, 10.284, 8.495], [0.317, 2.795, 8.394], [5.48, 8.258, 10.123], [9.739, 5.624, 13.063], [9.375, 7.399, 7.446], [2.1, 6.208, 6.995], [9.219, 7.242, 5.829], [4.06, 9.236, 6.155], [2.875, 1.327, 7.2], [0.337, 4.525, 13.456], [3.12, 4.274, 8.42], [8.546, 5.795, 5.504], [7.074, 4.6, 11.789], [4.539, 1.397, 12.459], [1.636, 7.568, 6.222], [6.12, 5.928, 11.548], [5.764, 4.244, 8.395], [7.615, 4.124, 10.338], [4.692, 2.896, 11.903], [8.265, 1.59, 6.331], [4.19, 8.259, 9.152], [0.795, 6.951, 10.671], [4.671, 2.968, 10.294], [7.583, 10.24, 10.019], [0.289, 7.352, 5.296], [3.415, 0.221, 6.156], [7.68, 7.988, 11.364], [3.044, 9.072, 9.939], [9.588, 9.929, 8.16], [8.292, 4.91, 12.78], [5.307, 1.947, 18.279], [9.167, 9.978, 12.091], [7.849, 1.303, 7.91], [10.303, 8.498, 8.209], [2.657, 5.803, 8.469], [1.485, 5.928, 9.609], [7.112, 9.356, 7.528], [8.732, 4.411, 6.322], [4.313, 8.902, 7.706], [8.168, 8.371, 5.294], [1.024, 1.735, 9.4], [1.386, 9.994, 11.831], [0.061, 8.092, 9.766], [4.19, 2.051, 7.846], [7.878, 3.098, 5.83], [3.888, 11.065, 18.99], [0.668, 9.817, 16.64], [0.48, 7.089, 20.529], [5.71, 10.01, 18.727], [0.437, 5.366, 24.259], [7.813, 6.208, 16.661], [3.939, 5.366, 24.259], [0.438, 10.615, 24.26], [9.19, 2.957, 22.25], [3.952, 4.357, 20.351], [7.52, 2.682, 14.938], [7.438, 10.614, 24.259], [7.499, 10.99, 18.966], [4.011, 5.882, 18.857], [5.724, 8.506, 20.162], [3.94, 10.615, 24.259], [2.192, 8.534, 20.216], [5.689, 10.932, 22.44], [5.687, 2.959, 22.25], [9.19, 10.932, 22.439], [7.471, 9.557, 20.448], [2.168, 1.874, 18.682], [0.468, 5.894, 18.884], [2.188, 9.464, 23.83], [3.935, 8.175, 24.197], [9.225, 9.971, 18.721], [9.19, 4.215, 23.832], [7.406, 4.333, 20.268], [3.939, 6.8, 22.729], [7.441, 5.366, 24.26], [7.441, 8.173, 24.2], [3.94, 2.925, 24.206], [9.183, 8.465, 20.132], [2.188, 5.684, 22.441], [3.911, 9.614, 20.429], [2.208, 4.841, 18.584], [9.19, 5.679, 22.437], [5.689, 4.215, 23.833], [9.19, 9.464, 23.831], [7.329, 1.826, 20.476], [0.439, 8.173, 24.204], [3.94, 1.553, 22.734], [2.183, 8.21, 22.246], [0.497, 4.391, 20.398], [0.44, 2.924, 24.205], [7.625, 0.869, 16.912], [7.418, 5.798, 18.776], [0.418, 11.116, 19.006], [2.191, 2.962, 22.251], [4.012, 1.814, 20.572], [9.224, 3.337, 20.135], [2.189, 4.217, 23.834], [0.386, 1.851, 20.593], [0.466, 9.644, 20.448], [2.205, 3.318, 20.099], [5.69, 5.682, 22.441], [5.69, 8.208, 22.248], [5.649, 3.241, 20.001], [7.528, 7.023, 20.558], [9.324, 4.805, 18.69], [7.498, 3.785, 17.46], [7.44, 1.55, 22.732], [0.438, 6.802, 22.73], [0.451, 6.949, 16.785], [3.847, 7.072, 20.54], [7.439, 2.923, 24.202], [0.44, 1.552, 22.733], [5.596, 4.72, 18.564], [7.441, 6.799, 22.73], [9.192, 8.208, 22.248], [5.689, 9.465, 23.829], [2.19, 10.936, 22.442], [9.24, 1.99, 18.588], [8.361, 2.582, 16.608], [8.807, 8.751, 16.015], [5.413, 1.008, 16.223], [1.991, 7.51, 11.653], [2.185, 7.431, 18.456], [1.87, 8.618, 16.872], [2.336, 8.122, 15.267], [4.058, 5.641, 13.368], [4.615, 7.98, 15.793], [2.13, 9.908, 18.616], [4.792, 7.338, 14.076], [4.91, 10.284, 14.596], [10.179, 6.323, 11.649], [5.756, 7.172, 18.724], [9.0, 2.066, 13.748], [10.002, 2.948, 16.229], [0.149, 1.478, 12.85], [6.498, 10.135, 12.426], [9.174, 7.273, 18.507], [9.204, 7.142, 16.13], [4.161, 6.55, 16.731], [9.498, 6.622, 14.33], [1.202, 3.557, 11.912]]}, "run_times": ["melt and quench of 2 cells with the learned potential PET-MAD, 64 runs (168 atoms): 3,523 to 6,731 s each on 4 vCPUs (AMD EPYC, Intel Xeon).", "r²SCAN relaxation, 121 runs (168 atoms): 166 to 1,417 s each on 16 vCPUs (AMD EPYC, Intel Xeon).", "HSE06 single point, 3 runs (168 atoms): 482 to 1,076 s each on 16 vCPUs (AMD EPYC, Intel Xeon)."]}